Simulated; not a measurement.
{"formula": "Zr2Pt2Ge", "space_group": "P4/mbm", "property": "optical response and colour of a metal", "method": {"name": "r²SCAN", "program": "dft", "known_error": "In our tests on 21 metals, its reflectance near 633 nm missed the measured one by 4 percentage points in the median, but by 19 to 28 in copper, TiN and AuAl₂, and in an earlier test by 38 in VN."}, "notes": ["The spectrum is that of independent particles, without local fields or spin–orbit coupling. The free electrons' damping isn't calculated, but taken as 0.1 eV. The transitions between bands are smeared by 0.1 eV, and their lifetimes, which would smooth peaks and dips, are left out.", "A reflectance is a flat surface's at normal incidence, and the colour is that of its mirror reflection in daylight. They and ε are means over polarisations. The film is free-standing and has that mean ε, and the sunlight is AM1.5G. The sphere is far smaller than the wavelength, and a value for a range is a mean over photon energy.", "The lowest plasmon is taken as the first energy at which ε₁ rises through zero with an ε₂ under 2, or under 5 if that zero is sharp. The strongest peak of energy loss can lie far higher. Over 8 eV ε₁ often grazes zero, so the plasmon can be many eV wide, and another zero could have counted. Its energy hasn't been tested against measurement."], "values": {"unscreened_plasma_energy_of_free_electrons_eV": 4.52, "least_unscreened_plasma_energy_over_polarisations_eV": 3.29, "polarisation_of_plasmon_and_onset": "along c", "lowest_plasmon_eV": 15.79, "interband_onset_eV": null, "reflectance_percent": {"450 nm": 55, "550 nm": 58, "633 nm": 58, "650 nm": 58}, "permittivity_at_633_nm": {"ε1": 2.7, "ε2": 27}, "interband_ε2": {"0.5 eV": 28, "0.75 eV": 51, "1 eV": 37, "1.25 eV": 34, "1.5 eV": 31, "2 eV": 27, "3 eV": 19, "5 eV": 9.8}, "colour_CIELAB": {"L*": 81, "a*": 0, "b*": 3, "C*": 3}, "sunlight_absorbed_by_an_opaque_piece_percent": 39, "daylight_through_a_10_nm_film_percent": 17, "width_of_hyperbolic_range_eV": 0.0, "absorption_of_a_small_sphere_in_water_um2_per_um3": {"400 to 700 nm": 12, "700 to 1350 nm": 3.6}, "mean_interband_ε2_from_800_to_2500_nm": 38}, "structure": {"cell": {"a": 7.365, "c": 3.459}, "sites": [["Zr", "4g", 0.1714, 0.6714, 0], ["Pt", "4h", 0.3695, 0.8695, 0.5], ["Ge", "2b", 0, 0, 0.5]], "relaxed_in": "r²SCAN", "starting_structure": "a guess, made by putting other elements into a known structure and scaling its cell"}, "ground_state": {"method": "r²SCAN", "program": "dft", "energy_above_hull_meV_per_atom": 245, "magnetic_order": "none"}, "notes_on_the_results": {"notes": ["The free electrons' plasma energy is 4.52 eV (3.3 across c and 6.3 along c). The plasmon is given for light polarised along c, where the crystal conducts best. That polarisation's ε₁ first rises through zero at 2.67 eV, but with an ε₂ of 14 that is too damped to count as a plasmon. The lowest zero that is sharp, or has little loss, is the plasmon at 15.79 eV.", "Up to 8 eV, the mean ε₂ of the transitions between bands has a local peak of 51 at 0.8 eV. For light polarised along c, the ε₂ of the transitions between bands is already over 1 at 0.3 eV, the lowest energy that is looked at, so no onset is given. A clear window, in which it stays under 1 just above the plasmon, is looked for only where the plasmon lies under 5 eV.", "At 633 nm, by axis, ε is 7.0 + 30i across c and −5.9 + 21i along c. Depending on the polarisation, it reflects 57% across c and 60% along c, a contrast of 4 points by the unrounded values.", "The absorption of a small sphere of it in water has no strong, clear peak between 0.5 and 5 eV, but rises to 53 μm² per μm³ by 5 eV. The sphere's plasmon needs ε₁ near −3.5 and a small ε₂.", "From 0.45 eV to 2.54 eV, ε₁ is negative for one polarisation and positive for another, and that is the widest of several such stretches. But to count as hyperbolic it has to be larger in size than ε₂ in both, and no such range is 0.05 eV wide. Within that stretch it comes nearest at 0.60 eV, where ε is 27 + 39i across c and −58 + 64i along c."]}, "run_times": {"this_property": ["r²SCAN single point with independent-particle optics (10 atoms, 350 k-points, 175-point k-mesh for the optics, 173 bands, k·p interpolation between the k-points): 84 s on 4 vCPUs (AMD EPYC)."]}}